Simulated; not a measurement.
{"formula": "Ba3RuO7", "space_group": "P4/mbm", "property": "band gap", "method": {"name": "HSE06, without phonons or spin–orbit coupling, but for the values that name the coupling", "program": "dft", "known_error": "In our tests on 13 compounds of Ru, Rh or Os without moments, to which it gave under 2.3 eV, HSE06's gap was always wider than the measured one, by 0.35 eV on average."}, "notes": ["The change that spin–orbit coupling makes to the gap is from HSE06 made self-consistent with it."], "caution": "The crystal's structure or ground state is in some doubt; see the notes after the results.", "structure": {"cell": {"a": 7.776, "c": 5.684}, "sites": [["Ba", "2a", 0, 0, 0], ["Ba", "4h", 0.1817, 0.6817, 0.5], ["Ru", "2d", 0, 0.5, 0], ["O", "2b", 0, 0, 0.5], ["O", "4g", 0.1685, 0.6685, 0], ["O", "8k", 0.3821, 0.8821, 0.233]], "relaxed_in": "r²SCAN", "starting_structure": "a calculated one from the Alexandria database"}, "values": {"band_gap_eV": 0.38, "gap_type": "indirect", "valence_top_at": "Γ", "conduction_bottom_at": "Z", "least_direct_gap_eV": 0.5, "least_direct_gap_at": "Γ", "band_gap_with_spin_orbit_eV": 0.36, "least_direct_gap_with_spin_orbit_eV": 0.45}, "ground_state": {"method": "r²SCAN", "program": "dft", "energy_above_hull_meV_per_atom": 135, "band_gap_eV": 0.0, "magnetic_order": "none"}, "notes_on_the_results": {"notes": ["The remaining notes are on the crystal's structure and ground state.", "The ground state's bands, in r²SCAN, touch or overlap only slightly, and that functional can close a real gap."]}, "run_times": {"this_property": ["HSE06 single point with band energies, 4 runs (22 atoms): from 60 s (3×3×3 k-mesh, bands at 2 k-points) to 3.6 min (54 k-points, bands at 3 k-points) on 16 vCPUs (AMD EPYC), summing to 8.6 min.", "HSE06 single point, 2 runs (22 atoms): 45 s (3×3×3 k-mesh) and 2.6 min (54 k-points) on 16 vCPUs.", "r²SCAN+SOC single point with band energies (22 atoms, 72 k-points, with a search for the band edges): 8.3 min on 16 vCPUs (Intel Xeon).", "HSE06+SOC single point with band energies, 2 runs (22 atoms, 3×3×3 k-mesh): 6.7 min (bands at 1 k-point) and 11 min (bands at 5 k-points) on 16 vCPUs (Intel Xeon).", "Together these used 10 vCPU-hours."]}}